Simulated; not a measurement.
{"formula": "Ca6PN2", "space_group": "C2/m", "property": "relaxed structure and formation energy", "method": {"name": "r²SCAN", "program": "dft", "known_error": "On compounds other than oxides and halides in our tests, it missed measured formation enthalpies by 0.06 eV per atom and volumes by 1.6% on average. Its competing phases and elements may have used any of our builds. Put on one zero, their energies agreed within 0.13 meV per atom in nine of ten, but about one magnetic run in fifty ended in another state."}, "notes": ["A learned potential took the relaxation's first steps, and DFT finished it. No distortion of lower symmetry was looked for, except any that an order of spins or orbitals brings, so the crystal may be unstable against one.", "The hull is built from a list of measured and predicted phases of these elements, in the same method. Most of those were relaxed by a learned potential and then loosely by DFT, which in a few left the potential's cell as it was.", "A label such as Ca1 counts that element's sites, in the structure's order.", "The formation energy is relative to fcc Ca, black P (measured enthalpies usually start from red P or else from white P, which lies higher) and N₂ molecules.", "Our list of phases has no other structure of this formula, so none was compared.", "r²SCAN can give a metal moments that are too large, or that the real one lacks, and can choose the wrong order."], "caution": "Some of these results are doubtful; see the notes after them.", "structure": {"cell": {"a": 12.594, "b": 4.843, "c": 8.613, "beta": 123.22}, "sites": [["Ca", "4i", 0.0286, 0, 0.6936], ["Ca", "4i", 0.2904, 0, 0.4177], ["Ca", "4i", 0.3435, 0, 0.9016], ["P", "2a", 0, 0, 0], ["N", "4i", 0.1784, 0, 0.5862]], "relaxed_in": "r²SCAN", "before_relaxation": {"source": "a calculated one from the Alexandria database", "space_group": "C2/m", "cell": {"a": 12.676, "b": 4.865, "c": 8.667, "beta": 123.56}, "sites": [["Ca", "4i", 0.0297, 0, 0.6956], ["Ca", "4i", 0.2911, 0, 0.4182], ["Ca", "4i", 0.3417, 0, 0.9014], ["P", "2a", 0, 0, 0], ["N", "4i", 0.1773, 0, 0.5831]]}}, "values": {"formation_energy_eV_per_atom": -0.9, "energy_above_hull_meV_per_atom": 92, "cohesive_energy_eV_per_atom": 3.73, "band_gap_eV": 0.0, "states_at_fermi_level_per_eV_per_atom": 0.04, "unenhanced_sommerfeld_coefficient_mJ_per_K2_per_mol_of_atoms": 0.09, "density_g_per_cm3": 2.26, "volume_Å3_per_atom": 24.41, "magnetic_order": "ferromagnetic", "kind_of_order_is_decided_in_this_method": true, "net_moment_μB_per_formula_unit": 1.0, "dimensions_of_bonding": 3, "is_polar": false, "nearest_neighbours_Å": {"Ca–N": 2.35, "Ca–P": 2.85}, "neighbours": {"Ca1": "2 N at 2.39 and 2.52 Å (105° apart) and 1 P at 2.85 Å [CaN₂P, flat, with angles of 105, 108 and 147°]", "Ca2": "3 N (2 at 2.46 and 1 at 2.52 Å), 4 Ca (2 at 3.24 and 2 at 3.34 Å) and 1 P at 3.45 Å", "Ca3": "1 N at 2.35 Å and 2 P at 2.94 Å [CaNP₂, with angles of 111°]", "P": "8 Ca (2 at 2.85, 4 at 2.94 and 2 at 3.45 Å)", "N": "6 Ca at 2.35 to 2.52 Å [NCa₆ octahedron, angles 75 to 104°]"}, "shortest_distances_of_other_pairs_Å": {"Ca–Ca": 3.0}, "lowest_mixture_of_other_formulas": [{"formula": "Ca3PN", "space_group": "Pnma", "share_of_atoms": 0.556, "formation_energy_eV_per_atom": -1.247, "structure_is_by_analogy": true}, {"formula": "Ca2N", "space_group": "R-3m", "share_of_atoms": 0.333, "formation_energy_eV_per_atom": -0.897, "structure_is_from": "the Materials Project"}, {"formula": "Ca", "share_of_atoms": 0.111}], "energy_above_that_mixture_meV_per_atom": 92}, "notes_on_the_results": {"notes": ["The states at the Fermi level are averaged over about 0.1 eV. Its bands overlap so little that this average may be what gives it most of them, so they and the Sommerfeld coefficient are only rough.", "Through its 1 P and 2 N, Ca1 shares edges with 2 Ca, and corners with 13 Ca (Ca–N/P–Ca 82 to 180°). Through its 1 P and 3 N, Ca2 shares edges with 5 Ca, and corners with 12 Ca (Ca–N/P–Ca 95 to 180°). Through its 2 P and 1 N, Ca3 shares edges with 3 Ca, and corners with 13 Ca (Ca–N/P–Ca 82 to 180°).", "A distortion to a lower symmetry shifts atoms by up to 0.02 Å, which is averaged out in the structure that is given.", "Any gap is under 0.05 eV, as the valence and conduction bands touch or nearly do. They are at most 0.03 eV apart.", "Its bands, in r²SCAN, touch or overlap only slightly, and that functional can close a real gap."]}, "run_times": {"relaxation_and_ground_state": ["The learned potential PET-MAD, first guess at the structure, which DFT may not use (9 atoms): 14 s on 4 vCPUs (AMD EPYC).", "r²SCAN single point, 2 runs (9 atoms): 9 s (160 k-points, light settings) and 14 s (45 k-points, spin-polarised) on 4 vCPUs (Intel Xeon).", "r²SCAN single point, 11 runs: from 5 s (9 atoms, 400 k-points) to 19 s (9 atoms, 400 k-points, spin-polarised) on 16 vCPUs (AMD EPYC), summing to 2.2 min.", "r²SCAN relaxation, 5 runs (9 atoms): from 11 s (192 k-points, 5 steps) to 40 s (192 k-points, spin-polarised, 6 steps) on 16 vCPUs (AMD EPYC), summing to 2.3 min.", "r²SCAN single point with band energies, 5 runs (9 atoms, 400 k-points, spin-polarised): from 26 s (bands at 15 k-points) to 42 s (bands at 265 k-points) on 16 vCPUs (AMD EPYC), summing to 2.8 min.", "Together these used 2.0 vCPU-hours."]}}